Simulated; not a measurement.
{"formula": "WMo7", "space_group": "R-3m", "property": "orbital make-up of the electronic states", "method": {"name": "r²SCAN, with Löwdin's projections of the states", "program": "our DFT code", "known_error": "In our tests on 61 crystals, our DFT code and VASP agreed within 0.05 eV on a centre and 1 point on a share nine times in ten, but another choice of orbitals often changes a share by 10 to 60% of itself, and typically moves a centre by 0.1 eV, or by 0.3 for an early metal's d and 0.7 for a metal's p."}, "notes": ["Our DFT code projects the states on free atoms' orbitals, made orthogonal by Löwdin's method, and our own script averages over energy, so counts and shares are approximate.", "A shell's centre is the mean energy of the middle 80% of its filled states, over all its element's atoms, and its marks are the means around their 10% and 90% points. Its count includes its share of the bonds, so a formally empty shell has one too.", "Energies are from the Fermi level, and states are counted down to −17 eV. A shell may have gaps between its marks, so its centre is a mean and needn't be a level. Weight in a distant band can pull a mark far out, and the centre too.", "Densities of states are of both spins, and are converged to about 5%, except beside narrow peaks and in dips. Those at the Fermi level are averaged over about 0.1 eV, so beside a steep edge they take in its tail.", "The rest of the states lies in shells that aren't named, such as most elements' outer s, or in no orbital, as between the atoms. Most metals' empty p shells aren't projected on, so their neighbours' counts and shares take in part of that weight.", "These states are calculated without spin–orbit coupling, which would split W 5d."], "values": {"filled_shells": {"W 5d": {"electrons_per_atom": 4.8, "centre_eV": -3.07, "lower_mark_eV": -4.9, "upper_mark_eV": -1.2}, "Mo 4d": {"electrons_per_atom": 5.1, "centre_eV": -2.99, "lower_mark_eV": -4.8, "upper_mark_eV": -1.1}}, "states_at_the_fermi_level_per_eV_per_atom": 0.49, "mean_states_per_eV_per_atom_in_ranges_from_the_fermi_level": {"−1.5 to 0 eV": 0.56, "−0.3 to 0 eV": 0.49, "0 to 0.3 eV": 0.51, "0 to 1.5 eV": 0.92}, "shares_at_the_fermi_level_percent": {"Mo 4d": 78, "W 5d": 9, "the rest": 13}, "states_at_the_fermi_level_per_eV_per_atom_of_its_element": {"W 5d": 0.36, "Mo 4d": 0.44}}, "structure": {"cell": {"a": 8.918, "c": 10.924}, "sites": [["W", "6c", 0, 0, 0.1252], ["Mo", "6c", 0, 0, 0.3751], ["Mo", "18h", 0.1665, 0.8335, 0.4583], ["Mo", "18h", 0.1666, 0.8334, 0.7083]], "relaxed_in": "r²SCAN", "starting_structure": "a calculated one from the Alexandria database"}, "ground_state": {"method": "r²SCAN", "program": "our DFT code", "energy_above_hull_meV_per_atom": 1, "magnetic_order": "none"}, "notes_on_the_results": {"notes": ["Within 1.5 eV of the Fermi level the density of states, per eV and atom and averaged over about 0.1 eV, is highest (1.26) at +1.35 eV. Within 1.5 eV of the Fermi level it is lowest (0.40) at −0.65 eV."]}, "run_times": {"this_property": ["Our DFT code, r²SCAN single point with density of states (16 atoms, 6×6×6 k-mesh, 11×11×11 k-mesh for the density of states): 36 s on 16 vCPUs (AMD EPYC)."]}}